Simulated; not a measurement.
{"material": "amorphous Ta₈₂Al₁₈ oxide", "family": "amorphous high-κ oxides", "design": {"base": "Ta", "second": "Al", "second_percent": 18, "third": null, "third_percent": 0, "fourth": null, "fourth_percent": 0, "nitrogen": 0}, "nominal_atomic_percent": {"Al": 5.42, "O": 69.88, "Ta": 24.7}, "method": "One cell of this glass, which learned potentials quenched from the melt and DFT then relaxed. One cell's values scatter about the glass's. Springs kept the hot anions from pairing. So fast a quench leaves more disorder than a real glass has, and the composition may really crystallise or unmix. VASP then calculated the cells in r²SCAN+rVV10 at one k-point, without spin. A cell counts as relaxed if no force is over 0.15 eV/Å. A learned potential proposes how the ions follow a strain or a field, and directions in which it slides are pinned. That can leave one cell's modulus a fifth too high. The moduli are Voigt's averages, an upper bound. Neighbours are counted within 1.32 times the cation's usual distance to its three nearest anions, and their means are over the cations. The mean bond length averages each kind of bond's median. The formation energy is from the elements' crystals and molecules, whose runs had their own cutoff and k-meshes, with no correction. The electrons' responses are plain r²SCAN's. The spectrum is of independent electrons on a finer mesh, with the empty bands raised by HSE06's shift. Tauc's line is fitted where α is 30,000 to 200,000 per cm, and no gap is given where it ends well below the cells' lowest transitions. The index is at 633 nm, from ε∞ in a finite field, with that spectrum's dispersion.", "check_against_measurements": {"summary": "Against measurements on dense films and bulk glasses of oxides and oxynitrides, this method's mean error, and its root-mean-square error in a change, were: density 1% low and 5% (45 cases); Young's modulus 18% low and 21% (29 cases); index 1% high and 3% (34 cases); dielectric constant κ 3% low and 37% (76 cases); Tauc gap 13% low and 23% (31 cases, and 1 with no value). Over amorphous materials of all sorts, they were 1% high and 2% for 50 bond lengths, and 1% high and 13% for 53 coordination numbers. No formation energy or thermal conductivity was compared.", "properties": {"density": {"bar": "met", "least_change_taken_as_resolved": "12%"}, "Young's modulus": {"bar": "missed, with an error in a change of 21% (23% among films), against a bar of 11% and 64% for predicting no change", "least_change_taken_as_resolved": "26%"}, "refractive index": {"bar": "missed, with an error in a change of 4.1% among films, against a bar of 3.5% and 19% for predicting no change", "least_change_taken_as_resolved": "7%"}, "dielectric constant κ": {"bar": "missed, with an error in a change of 37% (45% among films), against a bar of 15% and 90% for predicting no change", "least_change_taken_as_resolved": "57%"}, "Tauc gap": {"bar": "missed, with an error in a change of 23%, against a bar of 9% and 39% for predicting no change", "least_change_taken_as_resolved": "26%"}, "mean bond length": {"bar": "missed, with an error in a change of 2.7% among films, against a bar of 2% and 22% for predicting no change", "least_change_taken_as_resolved": "4%"}, "mean coordination number": {"bar": "missed, with an error in a change of 13% (15% among films), against a bar of 10% and 69% for predicting no change", "least_change_taken_as_resolved": "17%"}}}, "atoms_in_the_cell": {"Al": 6, "O": 69, "Ta": 24}, "density_g_per_cm3": 7.265, "youngs_modulus_gpa": 100.585, "mean_coordination": 5.433, "mean_bond_length_angstrom": 1.938, "formation_energy_ev_per_atom": -3.035, "static_dielectric_constant": 18.468, "refractive_index": 2.078, "tauc_gap_ev": 4.568, "bulk_modulus_gpa": 76.409, "shear_modulus_gpa": 39.273, "electronic_dielectric_constant": 4.149, "hse06_gap_between_levels_at_gamma_ev": 4.461, "failures": [], "structure_from_the_learned_potential": {"cubic_cell_side_angstrom": 10.967, "positions_angstrom": {"Al": [[5.111, 4.298, 9.177], [8.349, 9.884, 5.014], [4.276, 6.66, 0.201], [0.854, 8.307, 2.513], [5.948, 6.638, 8.481], [4.51, 10.698, 3.193]], "O": [[2.593, 10.506, 10.563], [2.758, 5.832, 10.954], [10.009, 1.279, 8.248], [5.351, 0.29, 10.882], [7.629, 3.579, 5.51], [2.512, 7.844, 9.259], [7.083, 7.008, 6.994], [2.792, 2.092, 10.877], [6.858, 8.02, 9.198], [6.092, 0.472, 3.079], [1.009, 5.88, 8.56], [9.574, 6.989, 8.31], [9.623, 5.111, 2.047], [0.668, 1.251, 2.694], [1.412, 6.689, 2.176], [4.976, 6.426, 1.859], [8.613, 9.874, 8.745], [5.728, 2.765, 9.869], [8.22, 0.68, 4.62], [9.452, 8.713, 6.166], [9.725, 9.555, 0.122], [4.491, 1.277, 7.308], [5.396, 5.857, 10.045], [4.636, 8.372, 10.872], [3.422, 4.892, 3.378], [9.163, 0.114, 2.277], [6.431, 4.868, 8.025], [1.673, 3.689, 1.515], [5.918, 2.587, 1.763], [6.129, 6.555, 4.546], [0.18, 4.531, 3.927], [10.404, 4.245, 6.715], [0.328, 9.954, 8.766], [1.478, 9.777, 1.803], [0.674, 3.514, 9.179], [2.473, 5.306, 6.178], [5.087, 4.653, 5.98], [5.7, 10.28, 8.554], [10.509, 2.135, 5.428], [8.885, 2.726, 3.466], [3.106, 10.198, 7.577], [3.387, 4.142, 9.005], [8.696, 5.719, 5.165], [0.313, 5.084, 0.03], [3.756, 10.89, 4.75], [7.18, 9.613, 0.678], [9.097, 3.903, 8.932], [4.175, 3.935, 0.731], [7.22, 9.925, 6.414], [9.047, 6.164, 10.563], [2.84, 2.456, 5.23], [1.273, 10.738, 5.893], [10.138, 10.275, 4.501], [1.734, 1.797, 7.412], [4.893, 8.97, 3.01], [7.63, 3.991, 0.128], [10.098, 8.205, 2.362], [1.186, 8.395, 4.219], [6.038, 1.394, 5.486], [3.622, 0.76, 1.95], [5.197, 3.262, 3.952], [0.28, 0.824, 10.915], [8.517, 1.279, 10.44], [4.335, 6.799, 7.725], [7.539, 7.321, 1.659], [6.885, 4.898, 2.53], [7.644, 8.95, 3.604], [1.481, 8.025, 6.827], [7.333, 1.784, 7.986]], "Ta": [[3.534, 4.151, 5.089], [0.423, 9.159, 5.657], [7.755, 2.735, 9.643], [9.606, 4.072, 4.992], [2.464, 6.618, 7.628], [5.956, 9.482, 10.267], [0.596, 5.06, 2.112], [10.065, 1.143, 3.785], [2.201, 4.1, 10.534], [6.873, 5.308, 5.973], [8.762, 9.354, 1.774], [1.718, 0.523, 1.158], [8.119, 5.524, 1.131], [6.834, 1.925, 3.922], [5.065, 4.378, 2.361], [10.297, 5.372, 9.339], [6.258, 0.509, 7.192], [4.651, 1.878, 0.509], [0.122, 2.593, 7.585], [3.01, 0.737, 6.251], [2.156, 9.623, 9.027], [9.928, 10.914, 9.798], [6.168, 7.644, 3.049], [8.387, 8.29, 7.763]]}}, "structure_relaxed_by_dft": {"cubic_cell_side_angstrom": 10.863, "positions_angstrom": {"Al": [[4.981, 4.373, 9.091], [8.35, 9.724, 4.954], [3.97, 6.839, 0.004], [0.822, 8.185, 2.66], [5.905, 6.645, 8.389], [4.527, 10.626, 3.148]], "O": [[2.45, 10.241, 10.472], [2.558, 5.763, 0.112], [10.044, 1.131, 8.166], [5.38, 0.39, 10.53], [7.538, 3.557, 5.485], [2.911, 7.571, 9.346], [6.982, 7.024, 6.886], [2.719, 2.049, 10.584], [6.881, 7.876, 9.199], [6.061, 0.598, 3.008], [0.987, 5.98, 8.648], [9.413, 6.866, 8.137], [9.505, 5.118, 2.121], [0.743, 1.208, 2.747], [1.364, 6.601, 2.202], [4.762, 6.45, 1.718], [8.387, 9.825, 8.79], [5.608, 2.819, 9.646], [8.176, 0.645, 4.631], [9.442, 8.591, 6.141], [9.707, 9.359, 0.167], [4.475, 1.256, 7.32], [5.196, 5.944, 9.905], [4.703, 8.476, 0.046], [3.301, 4.767, 3.189], [9.14, 0.13, 2.293], [6.381, 4.902, 7.973], [1.614, 3.509, 1.459], [5.775, 2.678, 1.576], [5.897, 6.466, 4.535], [0.214, 4.431, 3.921], [10.289, 4.318, 6.711], [0.298, 9.655, 8.734], [1.48, 9.632, 1.931], [0.651, 3.538, 9.001], [2.436, 5.214, 6.025], [5.0, 4.411, 6.029], [5.587, 9.971, 8.335], [10.38, 2.156, 5.465], [8.806, 2.713, 3.476], [3.06, 10.12, 7.626], [3.245, 4.507, 8.71], [8.541, 5.722, 5.099], [0.193, 4.887, 0.061], [3.794, 10.75, 4.735], [7.172, 9.753, 0.707], [8.971, 3.784, 8.802], [4.058, 3.925, 0.472], [7.245, 9.755, 6.364], [9.017, 6.177, 10.433], [2.868, 2.356, 5.059], [1.291, 10.62, 5.91], [10.138, 10.15, 4.522], [1.798, 1.921, 7.269], [4.876, 8.899, 2.956], [7.52, 4.027, 0.128], [9.974, 8.085, 2.488], [1.216, 8.171, 4.362], [5.977, 1.387, 5.466], [3.628, 0.723, 1.841], [5.238, 3.365, 3.812], [0.262, 0.809, 0.014], [8.485, 1.288, 10.38], [4.398, 6.76, 7.444], [7.446, 7.376, 1.532], [6.709, 5.124, 2.451], [7.562, 8.819, 3.588], [1.614, 7.919, 7.04], [7.301, 1.657, 7.959]], "Ta": [[3.54, 4.04, 4.925], [0.51, 8.967, 5.813], [7.636, 2.701, 9.579], [9.492, 4.104, 4.976], [2.616, 6.257, 7.617], [6.025, 9.448, 10.141], [0.591, 4.955, 2.101], [10.016, 1.083, 3.784], [2.052, 4.068, 10.435], [6.71, 5.288, 5.93], [8.686, 9.251, 1.79], [1.714, 0.439, 1.182], [8.078, 5.562, 1.078], [6.843, 1.965, 3.964], [4.937, 4.428, 2.153], [10.176, 5.313, 9.151], [6.209, 0.43, 7.132], [4.552, 1.878, 0.352], [0.1, 2.533, 7.419], [3.007, 0.702, 6.235], [2.152, 9.263, 8.948], [9.857, 10.763, 9.747], [6.048, 7.488, 2.95], [8.264, 8.261, 7.69]]}}, "run_times": ["melt and quench on the learned potential PET-MAD-S 1.6 (with VASP's single points, to correct its pressure), 5 runs (99 to 100 atoms): 6,946 to 9,806 s each on 4 vCPUs (AMD EPYC).", "r²SCAN+rVV10 relaxation in VASP, 6 runs (99 to 100 atoms): 428 to 1,641 s each on 16 vCPUs (AMD EPYC, Intel Xeon).", "r²SCAN response to a field in VASP, 4 runs (99 to 100 atoms): 1,171 to 2,159 s each on 16 vCPUs (AMD EPYC, Intel Xeon).", "r²SCAN+rVV10 force constants in VASP, 4 runs (99 to 100 atoms): 468 to 894 s each on 16 vCPUs (AMD EPYC, Intel Xeon).", "r²SCAN+rVV10 elastic constants in VASP, 6 runs (99 to 100 atoms): 626 to 1,293 s each on 16 vCPUs (AMD EPYC, Intel Xeon).", "HSE06 levels in VASP, 4 runs (99 to 100 atoms): 209 to 467 s each on 16 vCPUs (AMD EPYC).", "r²SCAN optical spectrum in VASP, 4 runs (99 to 100 atoms): 417 to 936 s each on 16 vCPUs (AMD EPYC, Intel Xeon).", "melt and quench on the learned potential PET-MAD-S 1.6 (99 atoms): 3,576 s on 4 vCPUs (Intel Xeon)."]}